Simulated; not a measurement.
{"material": "anatase TiO₂ with 1 Gd for Ti and 1 interstitial H in 16 formula units, in the lowest arrangement found, stress-free", "wanted": "its permittivity, soft modes and gap, as a capacitor's dielectric", "series": ["anatase TiO₂ with 1 M for Ti and 1 interstitial H in 16 formula units, in the lowest arrangement found, stress-free: M changes", "anatase TiO₂ with n times 1 Gd for Ti and 1 interstitial H, in the lowest arrangement found, stress-free: the share changes", "anatase TiO₂ with 1 Gd for Ti in 16 formula units, made neutral, in the lowest arrangement found, stress-free: what makes it neutral changes"], "method": "Plane-wave PAW DFT in VASP 6.6.1 (a patched build, r10), at 0 K and without spin, in a neutral periodic cell, Ti₁₅GdHO₃₂. It has a cutoff of 600 eV, mostly the GW potentials, a correction for Pulay stress, and 4 k-points, moved a quarter of a step off Γ. The 4f shell of Gd is held in the core. The learned potential PET-MAD relaxed all 12 distinct arrangements of the added and missing atoms. It then searched for distortions from 202 shaken starts, and PBEsol relaxed its lowest 2 minima and went on from the lowest. The arrangements had two searches, of which the second and longer favoured symmetric ones, and replaced the first only if PBEsol put it 3 meV per formula unit lower. Each functional relaxed the atoms and the lattice itself, and went on downhill wherever a vibration at Γ was unstable, alone or with a strain, whose stiffness was taken from the learned potential. So only distortions with this cell's period were tried. Force constants are by central differences: along all 144 directions in PBEsol, and along the soft and polar ones (24 in r²SCAN+rVV10 and 31 in the LDA) in the others, with PBEsol's between the rest. Optical permittivities and Born charges are by perturbation theory, which VASP doesn't have for meta-GGAs. So each permittivity that is labelled r²SCAN+rVV10 has that functional's structure and forces, but PBEsol's optical part and Born charges on that structure. For fields of 1 MV/cm, the atoms are relaxed at fixed strain under the field's forces on their zero-field Born charges, with the symmetry that the field leaves. Gaps are on a finer mesh through Γ. A hybrid's is for the r²SCAN+rVV10 structure, as PBEsol's gap there plus the hybrid's change from it on a coarse mesh. The dielectric-dependent hybrid is PBE0 with its share of exact exchange set to 1 over PBEsol's mean optical permittivity there.", "definitions": "Permittivities are relative and at fixed strain, for one domain with classical ions at 0 K, and have no part from moving walls, hopping defects or carriers. a, b and c are the conventional axes of the ideal anatase structure, as this cell deforms them. Where it shears them, values along a, b and c are along the three perpendicular directions that lie nearest to them. A mean is a third of the trace. A numerical range is for every force constant being 0.1 eV/Å² stiffer or softer, and a permittivity is given as over a value where a direction that carries a dipole is too flat to resolve. The permittivity between two fields is the change in electric displacement over the change in field, each applied to the relaxed cell. An axis's soft mode is the lowest transverse vibration that gives at least a tenth of the ions' permittivity along it, or else the one that gives most. Where several give about a tenth, a slight change in the forces can change which that is. A negative frequency is an imaginary one. A polar distortion is one that allows a polarisation which the ions on their ideal sites wouldn't, and may be only a dopant's off-centring. Shifts are from the nearest ideal sites, less the anions' mean shift. Their polarisation has no part from the electrons, and includes that of the atoms that move around a dopant or vacancy, which isn't ferroelectricity. Space groups hold within 0.012 Å, and coordinations are Hoppe's effective ones. A cell's framework is the bonds of the cations on Ti's sites, up to 1.3 times each one's mean length. The cell counts as its phase while it keeps most of the ideal framework's bonds, gains few others, and keeps roughly its shape, so it may be tilted, distorted, or rebuilt around a dopant.", "known_errors": ["Against measurements, where the first method is judged by marks that were set beforehand. In these checks alone, a cell with any polar distortion counts as having a 1/ε of 0, since none of the measured crystals is ferroelectric.", "1/ε of rutile, anatase, SnO₂ and GeO₂ at room temperature, in r²SCAN+rVV10, PBEsol and the LDA: 7 values are off by a mean 27%, 31% and 21%, or with signs −23%, −31% and −19% (mark 20%). That misses.", "1/ε of rutile, titanates and BaZrO₃ under 50 K, in r²SCAN+rVV10, PBEsol and the LDA: 6 values are off by a mean 32%, 49% and 31%, or with signs −27%, −49% and −2.7% (mark 20%). That misses.", "1/ε between undoped oxides or their axes, in r²SCAN+rVV10, PBEsol and the LDA: 20 changes are off by 23%, 24% and 26% of their mean size (mark 50%); the sign is right in 20, 20 and 20 of 20 (mark 80%). That passes. Scored again afterwards, with each polar cell's own permittivity: 20 changes are off by 24%, 26% and 26% of their mean size; the sign is right in 20, 19 and 20 of 20.", "1/ε with doping or alloying, in rutile, perovskites and MgO, where Al in rutile has only a sign, in r²SCAN+rVV10, PBEsol and the LDA: 7 changes are off by 132%, 122% and 136% of their mean size (mark 50%); the sign is right in 8, 5 and 7 of 10 (mark 80%). That misses. Scored again afterwards, with each polar cell's own permittivity: 7 changes are off by 62%, 72% and 63% of their mean size; the sign is right in 8, 6 and 7 of 10.", "SrTiO₃'s permittivity between ±1 MV/cm at room temperature, from a fit that is probably extrapolated, and which of two directions in rutile a field lowers more, in r²SCAN+rVV10, PBEsol and the LDA: 1 value is off by 39%, 54% and 17%, or with signs 39%, 54% and 17% (mark 30%); the sign is right in 1, 1 and 1 of 1 (mark 100%). That misses.", "Undoped oxides' soft modes at room temperature, in r²SCAN+rVV10, PBEsol and the LDA: 11 values are off by a mean 17%, 27% and 15%, or with signs −14%, −27% and −9% (mark 15%). That misses.", "Undoped oxides' lattice constants at room temperature, in r²SCAN+rVV10, PBEsol and the LDA: 12 values are off by a mean 0.2%, 0.3% and 1.2%, or with signs −0.2%, −0.3% and −1.2% (mark 0.5%). That passes.", "Undoped oxides' optical permittivity, which for the first method is PBEsol's on its structure, in r²SCAN+rVV10, PBEsol and the LDA: 7 values are off by a mean 15%, 16% and 15%, or with signs 15%, 16% and 15% (mark 10%). That misses.", "Undoped oxides' gaps, mostly optical ones, in HSE06, the dielectric-dependent hybrid, r²SCAN+rVV10, PBEsol and the LDA: 18 values are off by a mean 8%, 6%, 29%, 42% and 40%, or with signs −2.6%, 3.0%, −29%, −42% and −40% (mark 10%); 11 changes are off by 38%, 20%, 38%, 48% and 43% of their mean size (mark 50%); the sign is right in 10, 11, 10, 9 and 10 of 11 (mark 80%). That passes.", "A ferroelectric cell's permittivity is that of one frozen domain. So a dopant or strain that makes it more polar can lower it here, and yet raise it at room temperature, by bringing the Curie point nearer. No such permittivity has a check against measurements.", "A finer k-mesh moved a soft mode's force constant by up to 0.1 eV/Å² in rutile, anatase and SrTiO₃, which is about 3% of a permittivity of 100, and 30% of one of 1,000. Equivalent axes can differ by as much. Four cases were repeated whole on finer meshes, which moved their gaps by under 1%.", "In the first 63 repeats in Quantum ESPRESSO, with other potentials, PBEsol's 1/ε differed by a median 3%. Soft crystals differed more: KTaO₃'s permittivity was about 330 here and 2,500 there, and BaO's 109 and 75.", "A doped cell is one arrangement, and not an average over them. So the arrangement, and the cell's shape, can decide the sign of a change, and of a trend with the share.", "The learned potential slightly favours polar forms. Of the first 135 cells that were searched again from another seed, two ended lower, by 1 and 4 meV per formula unit. "], "doubts": ["Some of these results are doubtful; see the notes after them."], "static_permittivity_along_a_b_c": {"r²SCAN+rVV10": [52.1, 54.4, 27.9], "PBEsol": [55.8, 63.4, 29.8], "LDA": [55.4, 46.5, 27.2]}, "mean_static_permittivity": {"r²SCAN+rVV10": 44.8, "PBEsol": 49.7, "LDA": 43.0}, "optical_permittivity_along_a_b_c": {"PBEsol on the r²SCAN+rVV10 structure": [6.47, 6.38, 5.94], "PBEsol": [6.46, 6.37, 5.94], "LDA": [6.61, 6.42, 5.98]}, "along b (the most polarisable axis in PBEsol)": {"static_permittivity's_numerical_range": {"r²SCAN+rVV10": [52.6, 58.2], "PBEsol": [59.1, "no upper bound"], "LDA": [45.6, 47.6]}, "permittivity_between_fields_of_±1_MV_per_cm": {"r²SCAN+rVV10": 53.8, "PBEsol": 60.2, "LDA": 46.1}, "polarisation_gained_in_each_field_uC_per_cm2": {"r²SCAN+rVV10": [4.67, 4.67], "PBEsol": [5.24, 5.24], "LDA": [3.96, 4.02]}, "energy_stored_in_each_field_J_per_cm3": {"r²SCAN+rVV10": [2.31, 2.31], "PBEsol": [2.56, 2.56], "LDA": [1.97, 2.0]}}, "soft_mode_along_a_b_c_per_cm": {"r²SCAN+rVV10": [250, 247, 279], "PBEsol": [243, 41, 267], "LDA": [250, 250, 329]}, "its_share_of_the_ions'_permittivity": {"r²SCAN+rVV10": [0.32, 0.54, 0.15], "PBEsol": [0.21, 0.12, 0.17], "LDA": [0.25, 0.11, 0.16]}, "the_cell's_lowest_and_highest_optical_vibration_per_cm": {"PBEsol": [41, 3447]}, "gap_eV": {"r²SCAN+rVV10": 2.56, "PBEsol": 2.18, "LDA": 2.18, "HSE06": 3.71, "dielectric-dependent hybrid": 3.62}, "dielectric-dependent_hybrid's_share_of_exact_exchange": 0.16, "space_group": {"r²SCAN+rVV10": "Pm, barely polar", "PBEsol": "Pm, barely polar", "LDA": "P1, with a polar distortion"}, "a_b_c_A": {"r²SCAN+rVV10": [3.802, 3.792, 9.76], "PBEsol": [3.798, 3.788, 9.772], "LDA": [3.758, 3.758, 9.69]}, "angles_deg": {"r²SCAN+rVV10": [90.0, 90.4, 90.0], "PBEsol": [90.0, 90.5, 90.0], "LDA": [90.3, 90.4, 90.0]}, "volume_per_formula_unit_A3": {"r²SCAN+rVV10": 35.18, "PBEsol": 35.14, "LDA": 34.21}, "mean_polar_shift_of_Ti_along_a_b_c_A": {"r²SCAN+rVV10": [0.006, 0.0, -0.007], "PBEsol": [0.004, 0.0, -0.004], "LDA": [0.001, 0.007, -0.005]}, "polarisation_of_the_ions'_shifts_by_formal_charges_uC_per_cm2": {"r²SCAN+rVV10": 0.2, "PBEsol": 0.8, "LDA": 1.7}, "saddles_that_it_left": {"LDA": ["Pm, with a vibration of 49i per cm, for a gain of 0.28 meV per formula unit"]}, "what_explains_them_in_r²SCAN+rVV10": {"by_element": {"Ti": {"mean_bond_A": 1.944, "shortest_bond_A": 1.809, "coordination": 5.8, "largest_shift_A": 0.19, "mean_PBEsol_born_charge_along_a_b_c_e": [6.31, 6.26, 5.56]}, "Gd": {"mean_bond_A": 2.205, "shortest_bond_A": 2.141, "coordination": 5.9, "largest_shift_A": 0.01, "mean_PBEsol_born_charge_along_a_b_c_e": [4.56, 4.0, 4.25]}, "O": {"largest_shift_A": 0.61, "mean_PBEsol_born_charge_along_a_b_c_e": [-3.12, -3.07, -2.75]}, "H": {"mean_bond_A": 0.971, "shortest_bond_A": 0.971, "coordination": 1.0, "largest_shift_A": 0.59, "mean_PBEsol_born_charge_along_a_b_c_e": [0.63, 0.48, 0.39]}}, "framework's_bonds": {"ideal": 96, "lost": 1, "new": 0}, "valence_edge": {"over_the_mean_potential_at_the_oxygen_cores_eV": 122.37, "elements'_shares": {"O": 0.97}}, "conduction_edge": {"over_the_mean_potential_at_the_oxygen_cores_eV": 124.93, "elements'_shares": {"Ti": 0.96}}}, "changes": {"from": "anatase TiO₂, stress-free", "1000 over the mean static permittivity": {"r²SCAN+rVV10": 1.3, "PBEsol": 0.8, "LDA": 0.8, "methods_agree_on_the_sign": "yes"}, "the permittivity between fields of ±1 MV/cm along the most polarisable axis": {"r²SCAN+rVV10": -3.5, "PBEsol": -2.4, "LDA": -7.0, "methods_agree_on_the_sign": "yes"}, "the gap, in eV": {"r²SCAN+rVV10": 0.01, "PBEsol": 0.04, "LDA": 0.07, "HSE06": 0.02, "dielectric-dependent hybrid": 0.12, "methods_agree_on_the_sign": "too close to tell"}}, "r²SCAN+rVV10_structure": {"cell_A": [[7.604, 0.0, -0.028], [0.0, 7.584, 0.0], [-0.034, 0.0, 9.76]], "fractional_positions": {"Ti": "0.9982 0.0000 0.9930; 0.2499 0.2489 0.4997; 0.0046 0.2482 0.2481; 0.2336 0.0000 0.7392; 0.0044 0.5000 0.9976; 0.2499 0.7511 0.4997; 0.0046 0.7518 0.2481; 0.2498 0.5000 0.7447; 0.7578 0.2526 0.5011; 0.5085 0.2425 0.2666; 0.7386 0.0000 0.7361; 0.5032 0.5000 0.9906; 0.7578 0.7474 0.5011; 0.5085 0.7575 0.2666; 0.7563 0.5000 0.7475", "Gd": "0.5010 0.0000 0.9998", "O": "0.9834 0.0000 0.2011; 0.2498 0.2530 0.7010; 0.0015 0.2530 0.4542; 0.2302 0.0000 0.9384; 0.2441 0.0000 0.5366; 0.0022 0.2511 0.0437; 0.2468 0.2329 0.2951; 0.9993 0.0000 0.7697; 0.0218 0.5000 0.2043; 0.2498 0.7470 0.7010; 0.0015 0.7470 0.4542; 0.2533 0.5000 0.9513; 0.2510 0.5000 0.5388; 0.0022 0.7489 0.0437; 0.2468 0.7671 0.2951; 0.0041 0.5000 0.7910; 0.5098 0.0000 0.2341; 0.7532 0.2532 0.7011; 0.5025 0.2482 0.4639; 0.7692 0.0000 0.9331; 0.7569 0.0000 0.5331; 0.5154 0.2784 0.0680; 0.7515 0.2704 0.2950; 0.5007 0.0000 0.7663; 0.4430 0.5000 0.2500; 0.7532 0.7468 0.7011; 0.5025 0.7518 0.4639; 0.7576 0.5000 0.9506; 0.7549 0.5000 0.5425; 0.5154 0.7216 0.0680; 0.7515 0.7296 0.2950; 0.5030 0.5000 0.7936", "H": "0.3153 0.5000 0.2498"}}, "notes_on_the_results": {"doubts": ["In PBEsol a vibration that carries a dipole is so soft that the static permittivity along b (the most polarisable axis in PBEsol) is uncertain by more than 20%.", "The cell has a polar distortion in the LDA but not in r²SCAN+rVV10 and PBEsol, so their static permittivities may lie on opposite sides of a polar instability.", "In the LDA the cell is polar, so its permittivity may be a frozen ferroelectric's, and far from that at room temperature."]}, "run_times": ["a search with the learned potential PET-MAD (49 atoms): 195 s on 16 vCPUs (AMD EPYC).", "a search with the learned potential PET-MAD (49 atoms): 325 s on 32 vCPUs (Intel Xeon).", "PBEsol relaxation in VASP, 3 runs (49 atoms): 393 to 667 s each on 32 vCPUs (AMD EPYC, Intel Xeon).", "PBEsol forces on displaced atoms in VASP, 8 runs (49 atoms): 1,381 to 3,219 s each on 32 vCPUs (AMD EPYC, Intel Xeon).", "r²SCAN+rVV10 relaxation in VASP, 2 runs (49 atoms): 948 to 1,322 s each on 32 vCPUs (AMD EPYC).", "PBEsol permittivity and Born charges by perturbation theory in VASP, 2 runs (49 atoms): 1,543 to 1,882 s each on 32 vCPUs (AMD EPYC).", "r²SCAN+rVV10 forces on displaced atoms in VASP, 5 runs (49 atoms): 1,160 to 1,952 s each on 32 vCPUs (AMD EPYC, Intel Xeon).", "r²SCAN+rVV10 relaxation under constant forces in VASP (49 atoms): 1,734 s on 32 vCPUs (Intel Xeon).", "r²SCAN+rVV10 levels on a fine mesh in VASP (49 atoms): 1,437 s on 32 vCPUs (AMD EPYC).", "PBEsol relaxation under constant forces in VASP (49 atoms): 589 s on 32 vCPUs (AMD EPYC).", "PBEsol levels on a fine mesh in VASP, 2 runs (49 atoms): 910 to 1,074 s each on 32 vCPUs (AMD EPYC).", "LDA relaxation in VASP, 2 runs (49 atoms): 573 to 616 s each on 32 vCPUs (AMD EPYC, Intel Xeon).", "LDA forces on displaced atoms in VASP, 9 runs (49 atoms): 184 to 1,934 s each on 32 vCPUs (AMD EPYC, Intel Xeon).", "LDA permittivity and Born charges by perturbation theory in VASP (49 atoms): 2,303 s on 32 vCPUs (Intel Xeon).", "LDA relaxation under constant forces in VASP, 2 runs (49 atoms): 345 to 395 s each on 32 vCPUs (AMD EPYC, Intel Xeon).", "LDA levels on a fine mesh in VASP (49 atoms): 612 s on 32 vCPUs (AMD EPYC).", "HSE06 single point in VASP (49 atoms): 2,018 s on 32 vCPUs (AMD EPYC).", "dielectric-dependent hybrid single point in VASP (49 atoms): 1,173 s on 32 vCPUs (AMD EPYC)."]}